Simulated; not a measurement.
{"formula": "Nd3Te4", "space_group": "I-43d", "property": "relaxed structure and ground state", "method": {"name": "r²SCAN-L", "program": "VASP 6.6.1", "in_general": "The crystal is relaxed with density functional theory in VASP, a plane-wave PAW code, using r²SCAN-L, a meta-GGA functional that takes the density's Laplacian in place of the orbitals' kinetic energy, with spin. DFT starts from a learned potential's guess (PET-MAD or PET-OMat) where that lies near the starting structure, and from the starting structure too where the guess goes far. A few collinear magnetic orders are tried wherever a moment survives, and the relaxation keeps the starting symmetry unless such an order lowers it. All this is at 0 K, for perfectly ordered crystals, without zero-point energy, spin–orbit coupling, a Hubbard U or long-range dispersion forces. VASP gives the energies, forces and stresses, and our own optimiser moves the atoms and the cell, with the stress corrected for the finite cutoff. With moments it converges badly in VASP at these settings. In our tests on 16 small magnets a tenth of its runs failed, and only four crystals had a result after four or more hours on 16 CPUs. Four elements that it doesn't take here converged in it to energies that seem too low by over 0.1 eV per atom, and a compound could do the same.", "caveats": ["Holding 4f in the core can leave false steps in formation energy against La and Lu, which keep it in the valence. We haven't measured them in r²SCAN-L. A frozen 4f shell overstates the lanthanides' contraction. In our r²SCAN tests against measured cells, insulators' volumes were typically 2% too large with Pr or Nd and 1 to 2% too small with Dy to Tm, against 0.5% too large with Y, La or Lu.", "In our tests this functional took one or more elements, which it isn't run on, to energies that seem too low by over 0.1 eV per atom. A compound could do the same.", "Our PAW files hold the 4f electrons of Nd in the core, as those of a trivalent ion, so its 4f moments and levels are left out unless a method treats that shell by name."]}, "notes": ["Nd is calculated as trivalent, with its 4f electrons held in the core, so their moment and levels are left out.", "Holding 4f in the core can leave false steps in formation energy against La and Lu, which keep it in the valence. We haven't measured them in r²SCAN-L. A frozen 4f shell overstates the lanthanides' contraction. In our r²SCAN tests against measured cells, insulators' volumes were typically 2% too large with Pr or Nd and 1 to 2% too small with Dy to Tm, against 0.5% too large with Y, La or Lu."], "values": {"volume_Å3_per_atom": 31.2, "density_g_per_cm3": 7.17, "formation_energy_eV_per_atom": -1.597, "band_gap_eV": 0.0, "magnetic_order_without_4f_moments": "none"}, "structure": {"cell": {"a": 9.559}, "sites": [["Nd", "12a", 0.375, 0, 0.25], ["Te", "16c", 0.0732, 0.0732, 0.0732]], "relaxed_in": "r²SCAN-L", "starting_structure": "a measured one from the Crystallography Open Database", "before_relaxation": {"space_group": "I-43d", "cell": {"a": 9.43}, "sites": [["Nd", "12a", 0.375, 0, 0.25], ["Te", "16c", 0.083, 0.083, 0.083]]}}, "measured": ["Measured at an unlisted temperature: a = 9.430 Å (Inorganic Materials (USSR) 2, 1506, 1966; COD 1539507). The relaxed volume is 4.2% larger. In the measured cell, the relaxed fractional coordinates put every atom within 0.16 Å of its measured place."], "notes_on_the_results": {"notes": ["Relaxed Nd₃Te₄: space group I-43d, 14 atoms in the primitive cell, 31.20 Å³ per atom, 7.17 g/cm³", "Neighbours: Nd has 8 Te (4 at 3.21 and 4 at 3.42 Å). Te has 6 Nd (3 at 3.21 and 3 at 3.42 Å).", "Formation energy: −1.597 eV per atom, from double hcp Nd (space group P6_3/mmc) and trigonal Te (space group P3_121).", "Magnetism: no moments. No lower state came from starting with parallel spins. Nd's 4f moment is left out, since its 4f electrons are held in the core.", "Band gap (r²SCAN-L): none, so it is a metal. The density of states at the Fermi level, averaged over about 0.1 eV, is 0.76 per eV per atom."]}, "run_times": {"this_calculation": ["VASP, r²SCAN-L single point, 4 runs (14 atoms): from 3.8 min (4×4×4 k-mesh, light settings) to 14 min (5×5×5 k-mesh) on 4 vCPUs, summing to 33 min.", "The learned potential PET-OMat, finite-difference Hessian to precondition DFT's relaxation (14 atoms): 8 s on 4 vCPUs (Intel Xeon).", "VASP, r²SCAN-L relaxation (14 atoms, 4×4×4 k-mesh, 4 steps): 7.7 min on 16 vCPUs (AMD EPYC).", "VASP, r²SCAN-L single point with band energies (14 atoms, 5×5×5 k-mesh, bands at 32 k-points): 4.5 min on 16 vCPUs (AMD EPYC).", "Together these used 5.5 vCPU-hours."]}}